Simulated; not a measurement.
{"formula": "Y2MgCu2", "space_group": "C2/c", "property": "optical response and colour of a metal", "method": {"name": "r²SCAN", "program": "dft", "known_error": "In our tests on 21 metals, its reflectance near 633 nm missed the measured one by 4 percentage points in the median, but by 19 to 28 in copper, TiN and AuAl₂, and in an earlier test by 38 in VN."}, "notes": ["The spectrum is that of independent particles, without local fields or spin–orbit coupling. The free electrons' damping isn't calculated, but taken as 0.1 eV. The transitions between bands are smeared by 0.1 eV, and their lifetimes, which would smooth peaks and dips, are left out.", "A reflectance is a flat surface's at normal incidence, and the colour is that of its mirror reflection in daylight. They and ε are means over polarisations. The film is free-standing and has that mean ε, and the sunlight is AM1.5G. The sphere is far smaller than the wavelength, and a value for a range is a mean over photon energy. The dip is the lowest clear local minimum from 390 to 750 nm, and its place is only rough.", "r²SCAN puts the filled d bands of Cu too high, so any transitions from them begin too low, in a true metal by some tenths of an eV.", "The lowest plasmon is taken as the first energy at which ε₁ rises through zero with an ε₂ under 2, or under 5 if that zero is sharp. The strongest peak of energy loss can lie far higher. Over 8 eV ε₁ often grazes zero, so the plasmon can be many eV wide, and another zero could have counted. Its energy hasn't been tested against measurement."], "values": {"unscreened_plasma_energy_of_free_electrons_eV": 3.32, "least_unscreened_plasma_energy_over_polarisations_eV": 2.95, "polarisation_of_plasmon_and_onset": "in the direction in which the crystal conducts best", "lowest_plasmon_eV": 12.0, "interband_onset_eV": null, "reflectance_percent": {"450 nm": 47, "550 nm": 66, "633 nm": 71, "650 nm": 71}, "permittivity_at_633_nm": {"ε1": -13, "ε2": 12}, "dip_in_reflectance": {"wavelength_nm": 390, "reflectance_percent": 37}, "interband_ε2": {"0.5 eV": 95, "0.75 eV": 56, "1 eV": 40, "1.25 eV": 31, "1.5 eV": 23, "2 eV": 11, "3 eV": 5.6, "5 eV": 4.2}, "plasmonic_quality_−ε1/ε2_at_633_nm": 1.1, "colour_CIELAB": {"L*": 85, "a*": -1, "b*": 17, "C*": 17}, "sunlight_absorbed_by_an_opaque_piece_percent": 33, "daylight_through_a_10_nm_film_percent": 40, "width_of_hyperbolic_range_eV": 0.0, "absorption_of_a_small_sphere_in_water_um2_per_um3": {"400 to 700 nm": 31, "700 to 1350 nm": 4.5}, "mean_interband_ε2_from_800_to_2500_nm": 44}, "structure": {"cell": {"a": 10.031, "b": 5.476, "c": 8.109, "beta": 105.43}, "sites": [["Y", "8f", 0.1463, 0.1674, 0.1462], ["Mg", "4e", 0, 0.6584, 0.25], ["Cu", "8f", 0.1424, 0.3429, 0.4996]], "relaxed_in": "r²SCAN", "starting_structure": "a calculated one from the Alexandria database"}, "ground_state": {"method": "r²SCAN", "program": "dft", "energy_above_hull_meV_per_atom": 50, "magnetic_order": "none"}, "notes_on_the_results": {"notes": ["The free electrons' plasma energy is 3.32 eV (3.8 at 22° from a, 3.1 at 37° from c and 2.9 along b). The plasmon is given for light polarised in the direction in which the crystal conducts best. That polarisation's ε₁ first rises through zero at 4.96 eV, but with an ε₂ of 3.8 that is too damped to count as a plasmon. With such a loss a zero counts only if its width is under a fifth of its energy, and this one's width is 2.53 eV. The lowest zero that is sharp, or has little loss, is the plasmon at 12.00 eV.", "Up to 8 eV, the mean ε₂ of the transitions between bands has local peaks of 8.1 at 3.6 eV and 5.1 at 6.0 eV. For light polarised in the direction in which the crystal conducts best, the ε₂ of the transitions between bands is already over 1 at 0.3 eV, the lowest energy that is looked at, so no onset is given. A clear window, in which it stays under 1 just above the plasmon, is looked for only where the plasmon lies under 5 eV.", "At 633 nm, depending on the polarisation, the reflectance runs from 67 to 76%, a contrast of 9 points.", "Between 0.5 and 5 eV, a small sphere of it in water absorbs with its most prominent peak at 4.76 eV, where its cross-section for each volume is 98 μm² per μm³ and ε is −1.8 + 3.6i for the polarisation that absorbs most. The sphere's plasmon needs ε₁ near −3.5 and a small ε₂.", "From 4.82 eV to 5.81 eV, ε₁ is negative for one polarisation and positive for another, and that is the widest of several such stretches. But to count as hyperbolic it has to be larger in size than ε₂ in both, and no such range is 0.05 eV wide. Within that stretch it comes nearest at 5.32 eV, where ε is −1.1 + 3.5i along b and 0.94 + 5.2i at 30° from c.", "The remaining notes are on the crystal's structure and ground state.", "The crystal lies 50 meV per atom above another structure of this formula, a measured one (COD 7222594) in space group P4/mbm."]}, "run_times": {"this_property": ["r²SCAN single point with independent-particle optics (10 atoms, 300 k-points, 150-point k-mesh for the optics, 154 bands, k·p interpolation between the k-points): 38 s on 16 vCPUs (Intel Xeon)."]}}